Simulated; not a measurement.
{"formula": "La2Ni15Cu2", "space_group": "R-3m", "property": "plasma frequency and Fermi velocity", "method": {"name": "r²SCAN", "program": "The DFT code and BoltzTraP2 26.3.1", "known_error": "In our tests on 28 metals, its plasma frequencies missed the measured ones by 13% in the median and were mostly too high, most of all in the magnets Fe and FeSn, at 1.7 and 2.6 times the measured."}, "notes": ["BoltzTraP2 interpolated the bands from 672 irreducible k-points. The sums over the Fermi surface are at 300 K, without spin–orbit coupling. The plasma frequency is Drude's, unscreened. All electrons are taken to have one mean free path λ, which isn't calculated. Correlations that make electrons heavier are left out.", "These are the figures of the magnetic order that is given, and can change much with that order.", "The remaining notes are on the crystal's structure and ground state.", "r²SCAN can give a metal moments that are too large, or that the real one lacks, and can choose the wrong order."], "values": {"plasma_frequency_eV": 2.69, "rms_fermi_velocity_1e5_m_per_s": 1.85, "resistivity_times_mean_free_path_1e-16_ohm_m2": 17.9, "spin_polarisation_of_current_percent": 55}, "structure": {"cell": {"a": 8.367, "c": 12.068}, "sites": [["La", "6c", 0, 0, 0.3434], ["Ni", "9d", 0.5, 0, 0.5], ["Ni", "18f", 0.2884, 0, 0], ["Ni", "18h", 0.1642, 0.8358, 0.1776], ["Cu", "6c", 0, 0, 0.0973]], "relaxed_in": "r²SCAN", "starting_structure": "a calculated one from the Alexandria database"}, "ground_state": {"method": "r²SCAN", "program": "dft", "energy_above_hull_meV_per_atom": 25, "magnetic_order": "ferromagnetic"}, "notes_on_the_results": {"notes": ["The resistivity times λ is 18.2 × 10⁻¹⁶ Ω m² in the ab plane and 17.3 along c, with a harmonic mean of 17.9.", "The mean plasma frequency is 2.36 eV for the majority spin and 1.28 eV for the minority spin, which add in squares. In these sums the two spins have 0.15 and 0.88 states per eV and atom, with root-mean-square velocities of 4.24 and 0.95 × 10⁵ m/s. With one relaxation time, the current's spin polarisation is 55%, in favour of the majority spin."]}, "run_times": {"this_property": ["r²SCAN single point with band energies, 13 runs (19 atoms, 400 k-points, spin-polarised): from 47 s to 2.3 min (both of those: bands at 160 k-points) on 16 vCPUs, summing to 18 min.", "BoltzTraP2, band interpolation and Boltzmann transport, 4 runs (19 atoms): from 6 s (25 bands, 290 irreducible k-points) to 14 s (25 bands, 672 irreducible k-points) on 4 vCPUs (Intel Xeon), summing to 43 s.", "Together these used 4.8 vCPU-hours."]}}